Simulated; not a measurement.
{"material": "amorphous ErNbO₄ on Si₃Ge", "family": "amorphous insulators on silicon, germanium and other cubic channels", "design": {"channel": "Si3Ge", "host": "Nb", "guest": "Er", "share": 0.5, "nitrogen": 0}, "what": "one periodic stack of amorphous ErNbO₄ and Si₃Ge(001), with two interfaces", "formula": "Er19Nb19Ge24O92Si64", "method": "A stack is periodic, with two abrupt interfaces on Si₃Ge(001), and has no native oxide, interlayer, hydrogen or fixed charge. The insulator has just enough extra anions to take the electrons of the faces' cut bonds. The channel is an unstrained, ordered cell of eight atoms, and not a random alloy. The insulator was melted and quenched between the faces by the learned potential PET-MAD, with every mass set to 25 u, under restraints that keep the channel whole, its back bonds free of anions, the anions apart and the film unpolarised. Then r²SCAN relaxed it for up to about eight steps at one k-point, with the channel's inner planes held, and lined up the two sides by the potentials at their atoms. The insulator's edges are medians over 6 cells of the glass alone, which PET-MAD quenched and r²SCAN relaxed. They are from PBE0 with 1/ε∞ of exact exchange, in one snapshot of PET-MAD's zero-point and 300 K vibrations. The channel's edges are HSE06's at r²SCAN's lattice, with the valence edge raised as spin–orbit coupling raises r²SCAN's. The code is our DFT code, but for the channel's lattice and spin–orbit shift and the glass's ε∞, which are VASP's.", "check_against_measurements": {"summary": "This method failed its check, against internal photoemission from one group on 12 channels and photoemission from seven groups on silicon. Between channels, a change in the insulator's conduction edge over the channel's valence edge was 0.68 eV off (root mean square), where 0.5 was allowed and predicting no change gives 0.70. A change of insulator was 0.69 eV off for electrons, against 0.64, and 0.87 for holes, against 0.92. Without silica, both were about twice as far off as predicting no change. Against internal photoemission, the conduction edges of insulators other than silica lay 0.5 eV too low on silicon, on average, and 0.5 eV too high on germanium. Barriers for holes were 0.7 eV too high on average, and Al₂O₃'s and HfO₂'s on silicon 0.9 to 2.3 eV too high. Nine of the alloy channels weren't compared, SiGe among them. The channel's gap, which the barrier for electrons subtracts, is unchecked, as are the density, the permittivity and the bonds.", "properties": {}}, "known_limit": "Where our DFT code holds a lanthanide's 4f shell in the core, it uses pslibrary's PAW files with an added f projector. That projector was set by agreement with VASP, so a repeat in VASP isn't wholly independent.", "caveats": ["The potential feels no long-range field, and it sets where the ions near the interface end up, and so the interface's dipole. Melting eight pairs again in r²SCAN moved their mean barriers by up to 0.7 eV, and the standard errors leave that out.", "A stack has a gap if r²SCAN gives it over 0.3 eV at its one k-point. The others are averaged in, and the mean is unsound if they are the majority.", "The learned potential treated Er as Y. DFT has Er with its 4f shell in the core, so the edges leave out any 4f levels.", "By our own rule, a cell is partly crystallised if its cations' strongest Bragg peak is over half a perfect crystal's. Glassy ones have 0.15 to 0.4 of it, and some lie between.", "The hybrid's gaps of these glasses can miss those of real films by about 2 eV either way. Silica's is 9.9 eV against a measured 8.9 (Afanas'ev and Stesmans, 2000)."], "this_stack": {"electron_barrier_ev": 0.299, "hole_barrier_ev": 4.149, "r2scan_gap_at_one_k_point_ev": 0.111}, "mean_of_all_stacks": {"electron_barrier_ev": 0.683, "hole_barrier_ev": 3.765, "percent_with_a_gap": 60.0}, "partly_crystallised": false, "strongest_bragg_peak_of_the_cations": 0.227, "mean_atom_of_the_channel_faces": {"bonds_to_insulator_anions": 2.062, "bonds_to_insulator_cations": 0.0, "bonds_along_the_face": 0.0, "share_with_under_four_bonds": 0.0}, "largest_force_left_ev_angstrom": 0.205, "quench_ps": 13.8, "structure_from_learned_potential": {"lattice_angstrom": [[10.99, 0.0, 0.0], [0.0, 10.99, 0.0], [0.0, 0.0, 32.826]], "sites_fractional": [["Si", 0.0193, 0.0234, 0.4229], ["Si", 0.2363, 0.2173, 0.4242], ["Si", 0.9764, 0.4746, 0.4268], ["Si", 0.284, 0.7543, 0.4245], ["Si", 0.4778, 0.9725, 0.4252], ["Si", 0.7657, 0.2742, 0.4224], ["Si", 0.5192, 0.518, 0.4114], ["Si", 0.7251, 0.7143, 0.4207], ["Ge", 0.1243, 0.3685, 0.3836], ["Si", 0.3769, 0.1186, 0.38], ["Ge", 0.1238, 0.8651, 0.3845], ["Si", 0.3777, 0.6299, 0.3743], ["Ge", 0.6316, 0.3709, 0.3747], ["Si", 0.8784, 0.1314, 0.3807], ["Ge", 0.6259, 0.8709, 0.3815], ["Si", 0.8765, 0.6167, 0.3803], ["Si", 0.0006, 0.2511, 0.3364], ["Ge", 0.248, 0.9936, 0.3372], ["Si", 0.9988, 0.7471, 0.3381], ["Ge", 0.2462, 0.4971, 0.3368], ["Si", 0.4976, 0.2453, 0.336], ["Ge", 0.752, 0.0027, 0.3379], ["Si", 0.5024, 0.7542, 0.3344], ["Ge", 0.7543, 0.5024, 0.3336], ["Si", 0.1236, 0.1264, 0.2929], ["Si", 0.3764, 0.3736, 0.2929], ["Si", 0.1236, 0.6264, 0.2929], ["Si", 0.3764, 0.8736, 0.2929], ["Si", 0.6236, 0.1264, 0.2929], ["Si", 0.8764, 0.3736, 0.2929], ["Si", 0.6236, 0.6264, 0.2929], ["Si", 0.8764, 0.8736, 0.2929], ["Si", 0.9986, 0.0014, 0.252], ["Si", 0.2514, 0.2486, 0.252], ["Si", 0.9986, 0.5014, 0.252], ["Si", 0.2514, 0.7486, 0.252], ["Si", 0.4986, 0.0014, 0.252], ["Si", 0.7514, 0.2486, 0.252], ["Si", 0.4986, 0.5014, 0.252], ["Si", 0.7514, 0.7486, 0.252], ["Ge", 0.1236, 0.3736, 0.2102], ["Si", 0.3764, 0.1264, 0.2102], ["Ge", 0.1236, 0.8736, 0.2102], ["Si", 0.3764, 0.6264, 0.2102], ["Ge", 0.6236, 0.3736, 0.2102], ["Si", 0.8764, 0.1264, 0.2102], ["Ge", 0.6236, 0.8736, 0.2102], ["Si", 0.8764, 0.6264, 0.2102], ["Si", 0.9986, 0.2486, 0.1674], ["Ge", 0.2514, 0.0014, 0.1674], ["Si", 0.9986, 0.7486, 0.1674], ["Ge", 0.2514, 0.5014, 0.1674], ["Si", 0.4986, 0.2486, 0.1674], ["Ge", 0.7514, 0.0014, 0.1674], ["Si", 0.4986, 0.7486, 0.1674], ["Ge", 0.7514, 0.5014, 0.1674], ["Si", 0.1236, 0.1264, 0.1256], ["Si", 0.3764, 0.3736, 0.1256], ["Si", 0.1236, 0.6264, 0.1256], ["Si", 0.3764, 0.8736, 0.1256], ["Si", 0.6236, 0.1264, 0.1256], ["Si", 0.8764, 0.3736, 0.1256], ["Si", 0.6236, 0.6264, 0.1256], ["Si", 0.8764, 0.8736, 0.1256], ["Si", 0.9961, 0.0053, 0.0851], ["Si", 0.2444, 0.2531, 0.0845], ["Si", 0.9948, 0.507, 0.0837], ["Si", 0.2509, 0.7456, 0.0853], ["Si", 0.4977, 0.0083, 0.0823], ["Si", 0.747, 0.2513, 0.0837], ["Si", 0.5, 0.5017, 0.0836], ["Si", 0.7427, 0.7548, 0.0844], ["Ge", 0.1212, 0.38, 0.0417], ["Si", 0.3657, 0.1334, 0.0414], ["Ge", 0.1118, 0.864, 0.0474], ["Si", 0.3813, 0.635, 0.0417], ["Ge", 0.5982, 0.3536, 0.0407], ["Si", 0.8763, 0.1292, 0.0418], ["Ge", 0.6152, 0.8749, 0.0395], ["Si", 0.8605, 0.6287, 0.043], ["Si", 0.9722, 0.2796, 0.0014], ["Ge", 0.2526, 0.9745, 0.0063], ["Si", 0.9763, 0.7616, 0.0034], ["Ge", 0.2735, 0.4908, 0.9997], ["Si", 0.3991, 0.243, 0.9811], ["Ge", 0.7678, 0.9833, 0.9975], ["Si", 0.4728, 0.7755, 0.995], ["Ge", 0.7359, 0.4893, 0.0014], ["O", 0.5482, 0.276, 0.6898], ["O", 0.4943, 0.4087, 0.532], ["O", 0.6102, 0.1408, 0.6266], ["O", 0.7213, 0.4593, 0.5727], ["O", 0.308, 0.5916, 0.5487], ["O", 0.8251, 0.0345, 0.6697], ["Er", 0.7891, 0.8682, 0.7001], ["O", 0.9774, 0.885, 0.8115], ["O", 0.2434, 0.0579, 0.8839], ["O", 0.4774, 0.5297, 0.872], ["Er", 0.3762, 0.9596, 0.8483], ["O", 0.805, 0.3109, 0.648], ["O", 0.7296, 0.9721, 0.5351], ["O", 0.6118, 0.62, 0.4333], ["O", 0.7235, 0.5218, 0.9478], ["O", 0.7154, 0.2216, 0.8139], ["O", 0.3776, 0.8668, 0.4355], ["O", 0.0644, 0.6804, 0.9746], ["O", 0.4529, 0.7735, 0.8735], ["Er", 0.3227, 0.3947, 0.898], ["O", 0.0955, 0.6065, 0.5884], ["O", 0.7237, 0.8537, 0.769], ["O", 0.1281, 0.1195, 0.4346], ["O", 0.8682, 0.3748, 0.4378], ["Nb", 0.1386, 0.1339, 0.9192], ["O", 0.297, 0.2328, 0.9451], ["O", 0.7341, 0.0252, 0.9459], ["Er", 0.8676, 0.3934, 0.9191], ["O", 0.5053, 0.0148, 0.7942], ["Nb", 0.825, 0.8256, 0.8164], ["O", 0.5314, 0.3882, 0.7783], ["Er", 0.1403, 0.8521, 0.7721], ["O", 0.9283, 0.3459, 0.8539], ["O", 0.2705, 0.3533, 0.834], ["Nb", 0.5216, 0.8843, 0.7584], ["O", 0.5293, 0.0257, 0.8887], ["O", 0.6515, 0.5751, 0.8064], ["O", 0.1909, 0.6485, 0.6624], ["O", 0.889, 0.6641, 0.8107], ["O", 0.5106, 0.2786, 0.89], ["Er", 0.5728, 0.3253, 0.5837], ["O", 0.9846, 0.0847, 0.8974], ["O", 0.231, 0.0299, 0.7924], ["O", 0.5304, 0.6009, 0.6121], ["O", 0.2352, 0.526, 0.948], ["O", 0.4005, 0.3629, 0.6227], ["Nb", 0.876, 0.4969, 0.8195], ["O", 0.9332, 0.7397, 0.6536], ["Er", 0.5802, 0.2028, 0.7565], ["Er", 0.8092, 0.436, 0.7029], ["Er", 0.181, 0.47, 0.7475], ["O", 0.4942, 0.9373, 0.5731], ["O", 0.37, 0.5649, 0.789], ["Er", 0.1946, 0.9747, 0.6544], ["O", 0.9592, 0.9766, 0.4644], ["O", 0.8035, 0.0011, 0.8478], ["Nb", 0.5378, 0.5701, 0.7677], ["O", 0.7702, 0.7818, 0.8715], ["Er", 0.8884, 0.9159, 0.9085], ["O", 0.3538, 0.1059, 0.6509], ["Nb", 0.6897, 0.6169, 0.5815], ["Nb", 0.3198, 0.7353, 0.6993], ["Nb", 0.0032, 0.7446, 0.5924], ["Er", 0.6003, 0.3893, 0.8417], ["O", 0.3644, 0.8724, 0.9835], ["O", 0.0583, 0.4731, 0.8078], ["O", 0.3876, 0.169, 0.7348], ["Er", 0.6217, 0.6534, 0.9009], ["O", 0.7574, 0.2253, 0.8956], ["Nb", 0.3889, 0.266, 0.6712], ["O", 0.827, 0.4323, 0.7726], ["Er", 0.4944, 0.2801, 0.481], ["Nb", 0.0405, 0.6894, 0.6943], ["Nb", 0.2288, 0.1428, 0.751], ["O", 0.7507, 0.2359, 0.7225], ["Nb", 0.5712, 0.0108, 0.5298], ["O", 0.2371, 0.6014, 0.8752], ["O", 0.7584, 0.4901, 0.8666], ["O", 0.3528, 0.8696, 0.7411], ["O", 0.888, 0.8636, 0.9789], ["O", 0.5057, 0.7515, 0.7963], ["O", 0.2705, 0.3547, 0.699], ["O", 0.5157, 0.0121, 0.4732], ["O", 0.7331, 0.5676, 0.6514], ["O", 0.1342, 0.2942, 0.8895], ["O", 0.086, 0.8839, 0.6086], ["O", 0.0319, 0.5299, 0.4683], ["Er", 0.3072, 0.5535, 0.6126], ["O", 0.357, 0.8467, 0.656], ["O", 0.0022, 0.166, 0.8182], ["O", 0.6382, 0.7954, 0.6586], ["O", 0.5521, 0.1743, 0.54], ["O", 0.4578, 0.4598, 0.4521], ["O", 0.5443, 0.7175, 0.9576], ["O", 0.8635, 0.3797, 0.9906], ["O", 0.8284, 0.7261, 0.5796], ["O", 0.5957, 0.9768, 0.7121], ["O", 0.2748, 0.6821, 0.4683], ["O", 0.6323, 0.5286, 0.718], ["Nb", 0.6021, 0.1483, 0.9144], ["O", 0.1964, 0.6669, 0.7416], ["Er", 0.8685, 0.8644, 0.5046], ["O", 0.0243, 0.7735, 0.5344], ["Nb", 0.7308, 0.1766, 0.6678], ["O", 0.0034, 0.5242, 0.7105], ["O", 0.4045, 0.3916, 0.9871], ["O", 0.9897, 0.5438, 0.9036], ["O", 0.677, 0.2338, 0.4586], ["O", 0.0538, 0.795, 0.9028], ["Nb", 0.5833, 0.6335, 0.669], ["Er", 0.5168, 0.964, 0.6397], ["Er", 0.1394, 0.6221, 0.513], ["O", 0.1471, 0.2829, 0.7701], ["O", 0.4022, 0.5896, 0.6748], ["O", 0.7774, 0.7583, 0.4636], ["O", 0.508, 0.7151, 0.7218], ["O", 0.9539, 0.7836, 0.7331], ["O", 0.5302, 0.1842, 0.9659], ["O", 0.1562, 0.8414, 0.6999], ["Er", 0.4553, 0.5855, 0.5051], ["O", 0.2643, 0.7976, 0.8236], ["O", 0.0154, 0.2499, 0.9559], ["Nb", 0.1045, 0.3154, 0.8307], ["O", 0.1611, 0.0323, 0.9658], ["Nb", 0.8488, 0.1648, 0.8443], ["Nb", 0.364, 0.6668, 0.8408], ["Nb", 0.1104, 0.6447, 0.9174], ["O", 0.1405, 0.0815, 0.7089], ["O", 0.3074, 0.2482, 0.4654], ["O", 0.6104, 0.6725, 0.5367]]}, "structure_after_r2scan": {"lattice_angstrom": [[10.99, 0.0, 0.0], [0.0, 10.99, 0.0], [0.0, 0.0, 32.826]], "sites_fractional": [["Si", 0.0245, 0.0221, 0.4212], ["Si", 0.2419, 0.2151, 0.4218], ["Si", 0.9798, 0.4748, 0.4252], ["Si", 0.2862, 0.752, 0.4232], ["Si", 0.48, 0.9699, 0.4236], ["Si", 0.7683, 0.275, 0.4203], ["Si", 0.5253, 0.5166, 0.4116], ["Si", 0.7304, 0.7156, 0.4189], ["Ge", 0.1276, 0.3679, 0.3834], ["Si", 0.3817, 0.1172, 0.379], ["Ge", 0.1258, 0.862, 0.3839], ["Si", 0.3808, 0.6258, 0.3748], ["Ge", 0.6331, 0.3707, 0.3738], ["Si", 0.8811, 0.1298, 0.3805], ["Ge", 0.6284, 0.8707, 0.3807], ["Si", 0.8803, 0.6169, 0.3797], ["Si", 0.0017, 0.2512, 0.3363], ["Ge", 0.2497, 0.9931, 0.3368], ["Si", 0.9996, 0.747, 0.3372], ["Ge", 0.2473, 0.4973, 0.3364], ["Si", 0.4988, 0.2458, 0.3352], ["Ge", 0.7535, 0.0038, 0.3372], ["Si", 0.5022, 0.7533, 0.3344], ["Ge", 0.7556, 0.5038, 0.3331], ["Si", 0.1236, 0.1264, 0.2929], ["Si", 0.3764, 0.3736, 0.2929], ["Si", 0.1236, 0.6264, 0.2929], ["Si", 0.3764, 0.8736, 0.2929], ["Si", 0.6236, 0.1264, 0.2929], ["Si", 0.8764, 0.3736, 0.2929], ["Si", 0.6236, 0.6264, 0.2929], ["Si", 0.8764, 0.8736, 0.2929], ["Si", 0.9986, 0.0014, 0.252], ["Si", 0.2514, 0.2486, 0.252], ["Si", 0.9986, 0.5014, 0.252], ["Si", 0.2514, 0.7486, 0.252], ["Si", 0.4986, 0.0014, 0.252], ["Si", 0.7514, 0.2486, 0.252], ["Si", 0.4986, 0.5014, 0.252], ["Si", 0.7514, 0.7486, 0.252], ["Ge", 0.1236, 0.3736, 0.2102], ["Si", 0.3764, 0.1264, 0.2102], ["Ge", 0.1236, 0.8736, 0.2102], ["Si", 0.3764, 0.6264, 0.2102], ["Ge", 0.6236, 0.3736, 0.2102], ["Si", 0.8764, 0.1264, 0.2102], ["Ge", 0.6236, 0.8736, 0.2102], ["Si", 0.8764, 0.6264, 0.2102], ["Si", 0.9986, 0.2486, 0.1674], ["Ge", 0.2514, 0.0014, 0.1674], ["Si", 0.9986, 0.7486, 0.1674], ["Ge", 0.2514, 0.5014, 0.1674], ["Si", 0.4986, 0.2486, 0.1674], ["Ge", 0.7514, 0.0014, 0.1674], ["Si", 0.4986, 0.7486, 0.1674], ["Ge", 0.7514, 0.5014, 0.1674], ["Si", 0.1236, 0.1264, 0.1256], ["Si", 0.3764, 0.3736, 0.1256], ["Si", 0.1236, 0.6264, 0.1256], ["Si", 0.3764, 0.8736, 0.1256], ["Si", 0.6236, 0.1264, 0.1256], ["Si", 0.8764, 0.3736, 0.1256], ["Si", 0.6236, 0.6264, 0.1256], ["Si", 0.8764, 0.8736, 0.1256], ["Si", 0.998, 0.0031, 0.0844], ["Si", 0.2447, 0.2525, 0.0839], ["Si", 0.9964, 0.5057, 0.0833], ["Si", 0.2511, 0.7443, 0.0846], ["Si", 0.4982, 0.0089, 0.0817], ["Si", 0.7478, 0.2527, 0.083], ["Si", 0.5025, 0.4987, 0.0828], ["Si", 0.7433, 0.7539, 0.0842], ["Ge", 0.1226, 0.3789, 0.0398], ["Si", 0.3652, 0.1345, 0.0398], ["Ge", 0.1121, 0.8615, 0.0452], ["Si", 0.3822, 0.632, 0.0405], ["Ge", 0.5957, 0.3472, 0.0392], ["Si", 0.8791, 0.1293, 0.0407], ["Ge", 0.616, 0.8748, 0.0387], ["Si", 0.86, 0.6262, 0.0426], ["Si", 0.9763, 0.2762, 0.9991], ["Ge", 0.2555, 0.9711, 0.0049], ["Si", 0.9725, 0.7591, 0.0026], ["Ge", 0.2747, 0.4905, 0.9972], ["Si", 0.3954, 0.2422, 0.9789], ["Ge", 0.7684, 0.9849, 0.9973], ["Si", 0.474, 0.7731, 0.9947], ["Ge", 0.7389, 0.4828, 0.0019], ["O", 0.5532, 0.2701, 0.6911], ["O", 0.4919, 0.398, 0.5326], ["O", 0.6185, 0.137, 0.6282], ["O", 0.7155, 0.4372, 0.5755], ["O", 0.3135, 0.5831, 0.5481], ["O", 0.8262, 0.0279, 0.6735], ["Er", 0.7948, 0.863, 0.7029], ["O", 0.9786, 0.8831, 0.8104], ["O", 0.2404, 0.0569, 0.8791], ["O", 0.4829, 0.5302, 0.8711], ["Er", 0.3796, 0.9554, 0.8497], ["O", 0.819, 0.3001, 0.6527], ["O", 0.7378, 0.9659, 0.5313], ["O", 0.6184, 0.6204, 0.4313], ["O", 0.7268, 0.5196, 0.9472], ["O", 0.7105, 0.2174, 0.8148], ["O", 0.3765, 0.8673, 0.433], ["O", 0.0524, 0.6756, 0.9713], ["O", 0.4564, 0.7766, 0.8746], ["Er", 0.322, 0.3947, 0.8985], ["O", 0.1089, 0.6005, 0.5883], ["O", 0.7298, 0.8538, 0.7696], ["O", 0.1334, 0.1179, 0.4327], ["O", 0.8705, 0.3759, 0.4358], ["Nb", 0.1407, 0.1288, 0.9178], ["O", 0.2938, 0.2261, 0.942], ["O", 0.7333, 0.0255, 0.9445], ["Er", 0.8669, 0.3938, 0.919], ["O", 0.5003, 0.0108, 0.7955], ["Nb", 0.8276, 0.8253, 0.8179], ["O", 0.5335, 0.3886, 0.7798], ["Er", 0.1416, 0.8395, 0.7723], ["O", 0.9279, 0.3412, 0.8544], ["O", 0.2644, 0.3722, 0.8266], ["Nb", 0.5253, 0.8825, 0.7595], ["O", 0.5313, 0.0245, 0.8862], ["O", 0.6709, 0.5696, 0.8058], ["O", 0.1982, 0.6508, 0.6615], ["O", 0.8933, 0.6643, 0.8107], ["O", 0.5079, 0.2764, 0.888], ["Er", 0.5658, 0.3112, 0.5834], ["O", 0.9832, 0.0836, 0.8953], ["O", 0.2098, 0.023, 0.7834], ["O", 0.5319, 0.6076, 0.6127], ["O", 0.2292, 0.5241, 0.9453], ["O", 0.4015, 0.3599, 0.6244], ["Nb", 0.8736, 0.499, 0.8204], ["O", 0.9467, 0.7338, 0.6526], ["Er", 0.5774, 0.2046, 0.7584], ["Er", 0.8114, 0.4282, 0.705], ["Er", 0.2292, 0.4621, 0.7637], ["O", 0.5089, 0.934, 0.574], ["O", 0.3809, 0.5698, 0.7898], ["Er", 0.2049, 0.9653, 0.6535], ["O", 0.9669, 0.9734, 0.4631], ["O", 0.8031, 0.9976, 0.8483], ["Nb", 0.5511, 0.5731, 0.769], ["O", 0.773, 0.7788, 0.8733], ["Er", 0.8868, 0.9159, 0.9093], ["O", 0.3652, 0.1015, 0.6511], ["Nb", 0.6963, 0.5984, 0.583], ["Nb", 0.3239, 0.7314, 0.7002], ["Nb", 0.0137, 0.7355, 0.5926], ["Er", 0.6034, 0.3853, 0.8434], ["O", 0.3667, 0.87, 0.981], ["O", 0.0561, 0.4716, 0.8084], ["O", 0.3886, 0.1614, 0.7356], ["Er", 0.6297, 0.6478, 0.9037], ["O", 0.7546, 0.2292, 0.8953], ["Nb", 0.3932, 0.2623, 0.6734], ["O", 0.833, 0.427, 0.7737], ["Er", 0.4995, 0.2755, 0.4803], ["Nb", 0.0464, 0.6768, 0.6951], ["Nb", 0.2218, 0.1437, 0.7455], ["O", 0.7473, 0.2307, 0.7261], ["Nb", 0.579, 0.0034, 0.5283], ["O", 0.2398, 0.6026, 0.8742], ["O", 0.7577, 0.485, 0.8677], ["O", 0.3583, 0.8587, 0.744], ["O", 0.8866, 0.8628, 0.9771], ["O", 0.5217, 0.7453, 0.7976], ["O", 0.2872, 0.3543, 0.7053], ["O", 0.5198, 0.0065, 0.472], ["O", 0.7298, 0.5554, 0.6508], ["O", 0.146, 0.2919, 0.8854], ["O", 0.0987, 0.8754, 0.6072], ["O", 0.0378, 0.5301, 0.4667], ["Er", 0.3162, 0.5531, 0.6127], ["O", 0.3691, 0.8442, 0.6576], ["O", 0.9924, 0.1656, 0.8153], ["O", 0.6497, 0.7936, 0.6597], ["O", 0.5599, 0.1675, 0.5384], ["O", 0.47, 0.4566, 0.4532], ["O", 0.5446, 0.7158, 0.9563], ["O", 0.8667, 0.3751, 0.9874], ["O", 0.8389, 0.6988, 0.5803], ["O", 0.5964, 0.972, 0.7135], ["O", 0.2754, 0.6824, 0.4677], ["O", 0.641, 0.5299, 0.7194], ["Nb", 0.6023, 0.1443, 0.9138], ["O", 0.1962, 0.6515, 0.741], ["Er", 0.8797, 0.8603, 0.5024], ["O", 0.0278, 0.763, 0.5337], ["Nb", 0.7349, 0.1713, 0.6713], ["O", 0.9848, 0.5232, 0.7057], ["O", 0.4002, 0.3927, 0.9768], ["O", 0.9882, 0.5396, 0.8985], ["O", 0.6772, 0.2347, 0.4561], ["O", 0.0483, 0.7929, 0.9002], ["Nb", 0.5883, 0.6338, 0.6695], ["Er", 0.5253, 0.9617, 0.6402], ["Er", 0.146, 0.617, 0.5118], ["O", 0.1424, 0.2796, 0.7692], ["O", 0.4086, 0.5876, 0.6757], ["O", 0.7825, 0.7619, 0.4617], ["O", 0.5169, 0.7136, 0.7227], ["O", 0.9618, 0.7806, 0.7322], ["O", 0.5236, 0.178, 0.9629], ["O", 0.1675, 0.8426, 0.7018], ["Er", 0.4605, 0.5739, 0.5067], ["O", 0.2733, 0.7969, 0.8226], ["O", 0.0212, 0.2491, 0.9529], ["Nb", 0.0979, 0.3124, 0.8296], ["O", 0.1646, 0.0221, 0.9614], ["Nb", 0.847, 0.1626, 0.845], ["Nb", 0.371, 0.6671, 0.8433], ["Nb", 0.1043, 0.6433, 0.9157], ["O", 0.147, 0.099, 0.6985], ["O", 0.3161, 0.2471, 0.4625], ["O", 0.6177, 0.6502, 0.5374]]}, "definitions": "The barrier for holes is the channel's valence edge less the insulator's, and that for electrons is the insulator's conduction edge less the channel's. By our own rule, the glass's valence edge passes over one filled level for every 20 anions, which in oxides usually puts it 0.2 to 0.7 eV under the highest, and with nitrogen can put it further. Its conduction edge passes over up to as many empty levels that are spread over fewer than ten atoms.", "run_times": ["r²SCAN and HSE06 on the channel's crystal in our DFT code (8 atoms): 120 s on 16 vCPUs (Intel Xeon).", "melt, quench and vibrations of the glass with PET-MAD, 6 runs (102 atoms): 1,194 to 3,096 s each on 4 vCPUs (AMD EPYC, Intel Xeon).", "r²SCAN relaxation of the glass in our DFT code, 6 runs (102 atoms): 363 to 1,024 s each on 16 vCPUs (AMD EPYC, Intel Xeon).", "levels of the glass in our DFT code, once with HSE06 and twice with dielectric-dependent PBE0, 6 runs (102 atoms): 298 to 572 s each on 16 vCPUs (AMD EPYC, Intel Xeon).", "melt and quench of the insulator on the channel with PET-MAD, 10 runs (218 atoms): 620 to 1,267 s each on 16 vCPUs (AMD EPYC, Intel Xeon).", "r²SCAN relaxation of the stack in our DFT code, 10 runs (218 atoms): 246 to 762 s each on 16 vCPUs (AMD EPYC, Intel Xeon)."]}